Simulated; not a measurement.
{"molecule": "SnH2(NMe3)", "what": "The cross section and rate for the ionisation of dihydrido(trimethylamine)tin by electrons, with its polarisability, in the gas", "formula": "C3H11NSn", "ligands": {"NMe3": "trimethylamine"}, "about": "Each species is calculated as one molecule in vacuum, in its lowest form found. Molecules are chosen to fill series, and some have never been made.", "series": ["The ions of MH2(NMe3), in the gas", "The ions of SnH2L (L neutral), in the gas"], "method": {"structure": "The lowest form found of the neutral, a singlet, from starts that the learned potential OrbMol-v2 proposed. It was relaxed in ωB97X-D3(BJ), in PySCF.", "cross_section": "The binary-encounter-Bethe (BEB) model of Kim and Rudd (Phys. Rev. A 50, 3954), a formula with no fitted constant, on the binding and kinetic energies of Hartree–Fock orbitals from PySCF 2.15.1. Those are in def2-TZVP. The level with the largest share (95%) of the orbital that ωB97X-D3(BJ)'s ion lacks is moved to ωB97M-V's vertical ionisation energy, as is any that lies above that, and the others keep Hartree–Fock's energies, which are often too deep. The rates depend strongly on those levels, so they're rougher than the peak. It's the total over all the ions that a collision gives, but leaves out excitation followed by autoionisation. Orbitals of like energies are listed together. Atoms beyond Ne have that basis uncontracted, and SBKJC core potentials, after Huo and Kim (Chem. Phys. Lett. 319, 576). Ionisation from those cores is left out.", "on_G₀W₀'s_levels": "The same sum, on ωB97X-D3(BJ)'s orbitals in that basis, with their binding energies from PySCF's G₀W₀ (density-fitted, by analytic continuation), and with no level moved. Each estimates a band of the photoelectron spectrum, without spin–orbit coupling, though beyond about 20 eV a real band often breaks up into satellites. Levels that DFT puts deeper than 40 eV only keep DFT's energies, and are marked so. A level's make-up is Löwdin's, in the free atoms' orbitals.", "dipole_and_polarisability": "ωB97M-V without its VV10 term, in PySCF, with all electrons in x2c-TZVPPall and diffuse functions. The polarisability is the electronic part alone, from the dipole in small static fields."}, "checks_against_measurements": ["On 13 measured peak cross sections of main-group molecules (etchants, CO2 and halides of Si, Ga, Ge and Sn), BEB on Hartree–Fock's levels is off by a mean of 1.54 Å² (20.6%), and it misses the limits that were set beforehand (20% in values, 50% in their differences, and 85% of those with the right sign). Its mean signed error is -9.8%, and its largest is 3.71 Å². Its differences between related molecules are 38% off, and 10 of the 11 that are clearly not zero have the right sign. On those 13, BEB on G₀W₀'s levels is off by 22.7%, and misses the limits too. On 7 more (alcohols, oxides of nitrogen and C2H2), which are too few to judge, the two are off by 12.5% and 20.6%, or 16.1% and 19.5% with a rough value for SiMe4.", "The rates, and the cross sections away from the peak, aren't checked.", "On 240 measured photoelectron bands up to 20 eV, of 50 small closed-shell molecules with no metal (matched in order), G₀W₀ is off by a mean of 0.24 eV (1.6%) and at most 1.0 eV, which passes the limit of 3% that was set beforehand. On 58 measured first bands of closed shells, many with heavy atoms, G₀W₀ is off by a mean of 0.15 eV (1.3%) and at most 0.5 eV, which passes the limit of 3% that was set beforehand. Radicals' aren't checked.", "On 16 measured polarisabilities (of hydrides, halides, three metallocenes and OsO4), ωB97M-V is off by a mean of 0.31 Å³ (3.6%), which passes the limit of 6% that was set beforehand, as do its trends. It had no case like this one, so this counts as unchecked."], "vertical_ionisation_energy_eV": {"ωB97M-V": 7.47, "PBE0-D3(BJ)": 7.37, "r²SCAN-D4": 7.35, "B2GP-PLYP-D3(BJ)": 7.45, "CCSD(T)": 7.51}, "Hartree–Fock_orbitals_[binding_eV,kinetic_eV,electrons]": [[7.4, 10.6, 2, "moved to the ionisation energy"], [10.4, 12.4, 2], [11.6, 36.8, 2], [14.6, 35.2, 4], [14.9, 29.8, 2], [15.4, 14.7, 2], [15.8, 27.3, 4], [18.1, 31.1, 4], [19.3, 24.3, 2], [23.0, 38.1, 2], [26.8, 36.9, 4], [34.7, 46.4, 2], [306.8, 435.9, 6], [425.1, 602.0, 2]], "BEB_cross_section_Å²": {"8 eV": 0.253, "10 eV": 1.2, "12 eV": 2.33, "15 eV": 4.0, "20 eV": 7.32, "30 eV": 12.0, "50 eV": 15.3, "70 eV": 15.6, "100 eV": 14.8, "200 eV": 11.3, "500 eV": 6.47, "1000 eV": 3.88}, "its_peak": {"eV": 65, "Å²": 15.7}, "BEB_rate_coefficient_for_Maxwellian_electrons_m³_per_s": {"kT = 2 eV": {"value": 1.3e-15, "with_the_methods'_highest_and_lowest_ionisation_energies": [1.3e-15, 1.4e-15]}, "kT = 3 eV": {"value": 6.8e-15, "with_the_methods'_highest_and_lowest_ionisation_energies": [6.7e-15, 7.2e-15]}, "kT = 5 eV": {"value": 3.2e-14, "with_the_methods'_highest_and_lowest_ionisation_energies": [3.1e-14, 3.2e-14]}, "kT = 10 eV": {"value": 1.3e-13, "with_the_methods'_highest_and_lowest_ionisation_energies": [1.3e-13, 1.3e-13]}}, "on_G₀W₀'s_levels": {"G₀W₀_levels_[binding_eV,kinetic_eV,electrons,make-up]": [[7.5, 11.3, 2, "57% Sn 5p, 23% Sn 5s"], [9.9, 12.6, 2, "64% H 1s, 34% Sn 5p"], [10.7, 38.0, 2, "50% N 2p, 28% H 1s"], [13.8, 35.1, 4, "52% C 2p, 30% H 1s"], [14.1, 31.1, 2, "57% C 2p, 39% H 1s"], [14.5, 22.1, 2, "36% C 2p, 35% H 1s"], [14.7, 20.7, 2, "38% H 1s, 36% C 2p"], [15.0, 28.3, 2, "60% C 2p, 35% H 1s"], [16.9, 32.1, 4, "49% C 2p, 22% H 1s"], [17.5, 23.3, 2, "38% C 2p, 27% N 2p"], [20.7, 39.0, 2, "35% H 1s, 24% C 2s"], [23.8, 38.0, 4, "46% C 2s, 30% H 1s"], [29.7, 47.2, 2, "44% N 2s, 25% C 2s"], [280.8, 435.5, 6, "99% C 1s", "DFT's"], [393.9, 601.5, 2, "100% N 1s", "DFT's"]], "BEB_cross_section_Å²": {"8 eV": 0.223, "10 eV": 1.16, "12 eV": 2.49, "15 eV": 4.42, "20 eV": 8.29, "30 eV": 13.4, "50 eV": 16.9, "70 eV": 17.2, "100 eV": 16.2, "200 eV": 12.3, "500 eV": 6.99, "1000 eV": 4.18}, "its_peak": {"eV": 64, "Å²": 17.2}, "BEB_rate_coefficient_for_Maxwellian_electrons_m³_per_s": {"kT = 2 eV": 1.4e-15, "kT = 3 eV": 7.3e-15, "kT = 5 eV": 3.5e-14, "kT = 10 eV": 1.4e-13}, "agreement": "Its first level, at 7.51 eV, is 1% above ωB97M-V's vertical ionisation energy. Its peak is 10% above that on Hartree–Fock's levels, and its rate at kT = 3 eV is 7% above theirs."}, "in_ωB97M-V": {"dipole_moment_D": 4.5, "mean_polarisability_Å³": 14.9}, "atoms_in_ωB97X-D3(BJ)_Å": "Sn 0.000 0.000 0.000; H 0.613 0.353 -1.626; H -1.460 0.978 -0.238; C -2.183 -2.231 -0.017; N -1.204 -1.758 -1.006; C -1.887 -1.307 -2.229; C -0.235 -2.818 -1.322; H -2.765 -3.084 -0.412; H -2.869 -1.409 0.232; H -1.659 -2.542 0.897; H -2.576 -0.492 -1.977; H -2.448 -2.140 -2.692; H -1.142 -0.924 -2.938; H -0.738 -3.695 -1.769; H 0.509 -2.427 -2.031; H 0.282 -3.127 -0.403", "run_times": ["ωB97X-D3(BJ) relaxations of a neutral species, with its vibrations, and its single points in four functionals and with spin–orbit coupling, and its ions at that structure, its Hartree–Fock orbitals and its dipole in small fields, in PySCF (16 atoms): 273 s on 8 vCPUs (AMD EPYC).", "ωB97X-D3(BJ) single points of a neutral and its cation, with the neutral's Hartree–Fock orbitals and G0W0 levels, in PySCF (16 atoms): 91 s on 4 vCPUs (Intel Xeon)."]}